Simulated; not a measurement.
{"formula": "LiPa3U3S8", "space_group": "R-3m", "property": "magnetic ground state among collinear orders", "method": {"name": "r²SCAN", "program": "dft", "known_error": "On compounds of Ce, Yb and the actinides in our tests, it told rightly whether a magnet has a net moment or is an antiferromagnet in 29 of 41, and gave moments to 30 of 43 that have no magnetic order. Its competing phases and elements may have used any of our builds. Put on one zero, their energies agreed within 0.13 meV per atom in nine of ten, but about one magnetic run in fifty ended in another state."}, "notes": ["The moments are spins alone, and a site's is that within a sphere whose radius is about 0.4 of its atom's shortest bond.", "The polarisation is averaged over about 0.1 eV.", "Few compounds of Pa have been made, so a missing competing phase is likelier than usual.", "A partly filled 5f shell has several states in r²SCAN, and a calculation can end in one that is up to 0.1 eV per atom above the lowest, with another gap and another ranking of the magnetic orders. In our tests, r²SCAN's volumes for metals with moments on uranium, plutonium or americium ran from 6% too small to 15% too large.", "The moments on protactinium and uranium are the spins alone, without the orbital moment, which opposes the spin and is usually as large or larger. The real moments on protactinium and uranium, and their order, may be quite different, and in many such metals they vanish.", "r²SCAN can give a metal moments that are too large, or that the real one lacks, and can choose the wrong order."], "caution": "Some of these results are doubtful; see the notes after them.", "values": {"magnetic_order": "ferrimagnetic", "kind_of_order_is_decided_in_this_method": true, "net_moment_μB_per_formula_unit": 2.65, "magnetisation_T": 0.091, "site_moments_μB": {"Pa": [0.79, -0.55], "U": [2.41, -2.32]}, "list_of_orders": [{"order": "parallel spins on U with Pa opposed", "energy_meV_per_magnetic_atom": 0}, {"order": "the ground state's order (spins opposed in 1/3 of the Pa–U pairs at 3.93 Å, 2/3 of the U–U pairs at 3.94 Å, all of the Pa–U pairs at 5.56 Å and 2/3 of the U–U pairs at 6.79 Å)", "energy_meV_per_magnetic_atom": 1.4}, {"order": "spins opposed in 1/3 of the Pa–U pairs at 3.93 Å, 2/3 of the U–U pairs at 3.94 Å, 5/9 of the Pa–U pairs at 5.56 Å and 1/3 of the U–U pairs at 6.79 Å", "energy_meV_per_magnetic_atom": 17.9}]}, "structure": {"cell": {"a": 7.904, "c": 18.853}, "sites": [["Li", "3a", 0, 0, 0], ["Pa", "9d", 0.5, 0, 0.5], ["U", "9e", 0.5, 0, 0], ["S", "6c", 0, 0, 0.2496], ["S", "18h", 0.1611, 0.8389, 0.0826]], "relaxed_in": "r²SCAN", "starting_structure": "a calculated one from the Alexandria database"}, "ground_state": {"method": "r²SCAN", "program": "dft", "energy_above_hull_meV_per_atom": 37}, "notes_on_the_results": {"notes": ["By their coarse meshes of k-points, the list's energies can be several meV off.", "Spins are opposed in 1/3 of the Pa–U pairs at 3.88 Å and in 2/3 of the Pa–Pa pairs at 3.95 Å. The pairs that S bridges at over 140° are Pa–S–U at 5.54 Å (177 to 180°), all opposed.", "This is the lowest state found from seven collinear starts. The list's distances and energies, per Pa or U atom, are from rougher runs with fewer k-points, on the structure relaxed from parallel spins. With the two compared states relaxed and with the full k-points, this state lies 5.6 meV per Pa or U atom below the state whose large U spins are parallel. The list leaves out further states, from +18.6 up.", "In its magnetic order, a distortion strains the crystal by up to 0.8%, which is averaged out in the structure that is given.", "Spin–orbit coupling, which is left out, splits the 5f bands of protactinium and uranium, and DFT can miss strong correlation in them, so the real states at the Fermi level may be quite different.", "Its bands and formation energy have no values with spin–orbit coupling, since the further runs for that didn't find the crystal's magnetic state again.", "The sizes of their spin moments in μB with the coupling, and in brackets without it, are: Pa 0.42 to 0.57 (0.49 to 0.71), U 2.17 (2.36), net 1.53 (1.43) per formula unit."]}}